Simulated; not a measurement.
{"formula": "BaH2", "space_group": "Pnma", "property": "relaxed structure and ground state", "method": {"name": "r²SCAN+rVV10", "program": "dft", "in_general": "The crystal is relaxed with density functional theory in a plane-wave PAW code, using r²SCAN+rVV10, with spin. That is r²SCAN, a meta-GGA functional, with the nonlocal rVV10 term for dispersion forces. DFT starts from a learned potential's guess (PET-MAD or PET-OMat) where that lies near the starting structure, and from the starting structure too where the guess goes far. A few collinear magnetic orders are tried wherever a moment survives, and the relaxation keeps the starting symmetry unless such an order lowers it. All this is at 0 K, for perfectly ordered crystals, without zero-point energy, spin–orbit coupling or a Hubbard U."}, "values": {"volume_Å3_per_atom": 18.15, "density_g_per_cm3": 4.25, "formation_energy_eV_per_atom": -0.661, "cohesive_energy_eV_per_atom": 2.96, "band_gap_eV": 3.2, "least_direct_gap_eV": 3.77, "magnetic_order": "none"}, "structure": {"cell": {"a": 6.738, "b": 4.133, "c": 7.821}, "sites": [["Ba", "4c", 0.2398, 0.25, 0.1133], ["H", "4c", 0.3529, 0.25, 0.4291], ["H", "4c", 0.4717, 0.25, 0.8171]], "relaxed_in": "r²SCAN+rVV10", "starting_structure": "a measured one from the Crystallography Open Database", "before_relaxation": {"space_group": "Pnma", "cell": {"a": 6.792, "b": 4.168, "c": 7.858}, "sites": [["Ba", "4c", 0.2397, 0.25, 0.1114], ["H", "4c", 0.354, 0.25, 0.4135], ["H", "4c", 0.457, 0.25, 0.826]]}}, "measured": ["Measured at an unlisted temperature: a = 6.792 Å, b = 4.168 Å and c = 7.858 Å (Zeitschrift für Kristallographie 209, 458, 1994; COD 8103886). The relaxed volume is 2.1% smaller. In the measured cell, the relaxed fractional coordinates put every atom but H within 0.02 Å of its measured place, and every H within 0.13 Å. A measured place of H is often rough, above all where it was found with X-rays, which hardly see H and put it too near the atom that it is bonded to."], "notes_on_the_results": {"notes": ["Relaxed BaH₂: space group Pnma, 12 atoms in the primitive cell, 18.15 Å³ per atom, 4.25 g/cm³", "Neighbours: Ba has 9 H at 2.59 to 2.97 Å. H1 has 4 Ba (1 at 2.59, 2 at 2.60 and 1 at 2.63 Å). H2 has 5 Ba (1 at 2.79, 2 at 2.89 and 2 at 2.97 Å). The shortest Ba–Ba distance is 3.99 Å.", "Formation energy: −0.661 eV per atom, from bcc Ba (space group Im-3m) and H₂ molecules.", "Magnetism: no moments survive from a start with parallel spins.", "Band gap (r²SCAN+rVV10): 3.20 eV, indirect, from a point near k = (0.27, 0, 0) to a point near k = (0.4, 0.33, 0). The least direct gap is 3.77 eV, at a point near k = (0.4, 0.33, 0). Here k is in the reciprocal axes of the conventional cell."]}, "run_times": {"this_calculation": ["r²SCAN+rVV10 single point, 2 runs (12 atoms): 12 s (54 k-points, spin-polarised) and 15 s (200 k-points) on 4 vCPUs (Intel Xeon).", "r²SCAN+rVV10 relaxation (12 atoms, 54 k-points, 5 steps): 11 s on 4 vCPUs (Intel Xeon).", "r²SCAN+rVV10 single point with band energies (12 atoms, 54 k-points, bands at 85 k-points): 3 s on 16 vCPUs (AMD EPYC).", "r²SCAN+rVV10 single point with band energies, 2 runs (12 atoms, 54 k-points): 8 s (bands at 8 k-points) and 12 s (bands at 41 k-points) on 4 vCPUs (Intel Xeon).", "Together these used 4.7 vCPU-minutes."]}}